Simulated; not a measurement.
{"formula": "TlAgThSe3", "space_group": "Cmcm", "property": "lattice thermal conductivity", "of": {"temperature_K": 300}, "method": {"name": "the phonons' Boltzmann equation with three-phonon, four-phonon and isotope scattering, and wave-like tunnelling between branches, on forces from r²SCAN+rVV10", "program": "The DFT code, phono3py 4.13 and FourPhonon 1.3, with our own scripts for the force constants", "known_error": "In our test of r²SCAN near 300 K on 7 crystals with such strongly damped phonons, it was typically a factor of 1.4 from the measured value, and mostly too low."}, "notes": ["The crystal is taken as perfectly ordered, and any mixing of its elements on one kind of site, as in a solid solution, would usually lower the conductivity, and greatly if their masses differ widely.", "The conductivity is a mean over directions, for the perfect lattice as it is at 0 K, whether or not that survives to this temperature.", "The force constants were fitted to the forces in 118 randomly displaced supercells, with Born charges found by perturbation theory with r²SCAN.", "The strongest bonds set the cubic forces' share, which says little of a loosely held atom.", "The carriers' medians are weighted by the heat that each mode carries, and that of the free path needn't be the product of the other two. These medians follow whichever modes still carry the heat, so more scattering can raise them.", "The carriers' speed along a direction is only its part that way, and the figures that name no direction are of the mean.", "Branches are counted from the lowest at each wavevector.", "The phonons' mesh has 750 wavevectors, and a listed mode's share of the heat is that of all its equivalent wavevectors together. The modes nearest Γ also stand for the longer waves that the mesh misses, so their shares, and those of the lowest frequencies, depend on the mesh. The four-phonon rates are sampled at random, so the lifetime and share of a mode that is scattered mostly that way can be far off.", "Tunnelling between branches is in the conductivity, and is left out of the shares of the heat and of the medians.", "An element's sites are numbered in the order in which the structure lists them.", "Wavevectors q are in the reciprocal axes of the conventional cell. After ≡ comes the shortest equivalent one.", "The vibrations are calculated without spin–orbit coupling, which can shift them with such heavy atoms.", "The remaining notes are on the crystal's structure and ground state.", "r²SCAN+rVV10 puts Cu's and Ag's filled d levels too high, so such a compound's gap is typically 0.6 to 1.1 eV too narrow, and can close."], "caution": "Some of these results are doubtful; see the notes after them.", "structure": {"cell": {"a": 4.292, "b": 14.073, "c": 11.041}, "sites": [["Tl", "4c", 0, 0.2525, 0.25], ["Ag", "4c", 0, 0.5437, 0.25], ["Th", "4a", 0, 0, 0], ["Se", "4c", 0, 0.9278, 0.25], ["Se", "8f", 0, 0.3631, 0.5455]], "relaxed_in": "r²SCAN+rVV10", "starting_structure": "a calculated one from the Alexandria database"}, "values": {"conductivity_W_per_m_K": 0.57, "conductivity_by_axis_W_per_m_K": {"a": 0.79, "b": 0.27, "c": 0.64}, "isotopically_pure_conductivity_W_per_m_K": 0.57, "conductivity_in_100_nm_grains_W_per_m_K": 0.52, "conductivity_by_axis_within_one_100_nm_grain_W_per_m_K": {"a": 0.73, "b": 0.22, "c": 0.6}, "frequency_below_which_heat_is_carried_in_100_nm_grains_cm-1": {"50%": 57, "90%": 143}, "percent_of_heat_by_the_lowest_three_branches_in_100_nm_grains": 28, "lattice_thermal_diffusivity_mm2_per_s": 0.39, "isochoric_heat_capacity_MJ_per_m3_K": 1.45, "heat_carriers": {"median_free_path_nm": 3.5, "median_speed_km_per_s": 1.2, "median_lifetime_ps": 3.2, "percent_of_heat_capacity_that_carries_half_the_heat": 4.5}, "heat_carriers_along_the_best_direction": {"median_speed_km_per_s": 1.1, "median_lifetime_ps": 3.0, "percent_of_heat_capacity_that_carries_half_the_heat": 2.4}, "heat_carriers_along_the_worst_direction": {"median_speed_km_per_s": 0.93, "median_lifetime_ps": 13, "percent_of_heat_capacity_that_carries_half_the_heat": 0.11}, "frequency_below_which_heat_is_carried_cm-1": {"50%": 49, "90%": 139}, "percent_of_heat_by_frequency_cm-1": {"0 to 20": 26, "20 to 40": 18, "40 to 60": 14, "60 to 80": 16, "80 to 100": 14, "100 to 120": 0, "120 to 140": 2, "140 to 160": 4, "160 to 180": 4, "over 180": 2}, "percent_of_heat_by_branch": {"1": 10, "2": 11, "3": 13, "4": 2, "5": 2, "6": 3, "7 to 36": 58}, "modes_that_carry_the_most_heat": [{"branch": 3, "at": "q = (0, 1/5, 0)", "equivalent_wavevectors": 2, "frequency_cm-1": 11, "speed_km_per_s": 2.3, "lifetime_ps": 40, "percent_of_heat": 2.2}, {"branch": 1, "at": "q = (1/15, 1/5, 0)", "equivalent_wavevectors": 4, "frequency_cm-1": 9, "speed_km_per_s": 1.2, "lifetime_ps": 55, "percent_of_heat": 1.8}, {"branch": 3, "at": "q = (1/15, 0, 0)", "equivalent_wavevectors": 2, "frequency_cm-1": 16, "speed_km_per_s": 3.0, "lifetime_ps": 15, "percent_of_heat": 1.7}, {"branch": 2, "at": "q = (1/15, 0, 0)", "equivalent_wavevectors": 2, "frequency_cm-1": 9, "speed_km_per_s": 1.6, "lifetime_ps": 50, "percent_of_heat": 1.5}, {"branch": 3, "at": "q = (0, 0, 1/5)", "equivalent_wavevectors": 2, "frequency_cm-1": 19, "speed_km_per_s": 2.2, "lifetime_ps": 19, "percent_of_heat": 1.4}, {"branch": 1, "at": "q = (0, 1/5, 1/5)", "equivalent_wavevectors": 4, "frequency_cm-1": 10, "speed_km_per_s": 1.4, "lifetime_ps": 26, "percent_of_heat": 1.3}, {"branch": 2, "at": "q = (0, 0, 1/5)", "equivalent_wavevectors": 2, "frequency_cm-1": 10, "speed_km_per_s": 1.6, "lifetime_ps": 31, "percent_of_heat": 1.2}, {"branch": 3, "at": "q = (1/15, 1/5, 0)", "equivalent_wavevectors": 4, "frequency_cm-1": 20, "speed_km_per_s": 2.7, "lifetime_ps": 7.2, "percent_of_heat": 1.1}], "heat_capacity_weighted_anharmonic_linewidth_percent_of_frequency": 4.6, "that_linewidth_without_four_phonon_scattering_percent": 2.5, "cubic_forces_at_classical_thermal_displacements_percent_of_harmonic": 23, "four_phonon_percent_of_heat_carrying_phonons_scattering": 27, "tunnelling_percent_of_conductivity": 17}, "ground_state": {"method": "r²SCAN+rVV10", "program": "dft", "energy_above_hull_meV_per_atom": 0, "magnetic_order": "none"}, "notes_on_the_results": {"notes": ["The conductivity would be 45% higher without four-phonon scattering, and unchanged in the relaxation-time approximation.", "Our own correction for the longest sound waves, which phono3py's mesh samples poorly, gives 7% of the conductivity.", "The grains' walls are taken to scatter every phonon. The conductivity in grains includes 0.10 W/(m K) of tunnelling, which was calculated again with the walls' scattering added to the modes' widths. The values by axis within one grain include tunnelling.", "Tunnelling isn't calculated again for the mean values without four-phonon scattering and with one isotope of each element, but is held at 0.10 W/(m K).", "By the fitted force constants, the lowest optical mode at Γ is 24 cm⁻¹, moving the atoms mostly along c, with 67% of its kinetic energy on Tl, 17% on Th and 11% on Se; and the lowest mode of the waves that double the cell, at the zone-boundary point q = (1, 0, 0) ≡ (0, 1, 0), is 10 cm⁻¹, moving the atoms mostly along c, with 39% of its kinetic energy on Tl, 28% on Th and 25% on Se (19% on Se2). Under 40 cm⁻¹ the fit can be off by tens of cm⁻¹, and can hide a weak instability. A mode can be low because its atoms are heavy, so these shares needn't show which atom is held most loosely.", "At 300 K its phonons are strongly damped. Heat then also shifts their frequencies, which is left out, and can change the value by a third or more.", "A separate calculation of its harmonic spectrum, by frozen waves, found no imaginary mode at its own wavevectors."]}, "run_times": {"this_property": ["Drawing of randomly displaced supercells: 2 s on 4 vCPUs (AMD EPYC).", "r²SCAN+rVV10 single point, 122 runs: from 8 s (36 atoms, 2×2×2 k-mesh) to 2.3 min (60 atoms, 2×2×2 k-mesh) on 16 vCPUs, summing to 70 min.", "r²SCAN DFPT permittivity and Born charges with their ground state (12 atoms, 81 k-points, further k-points of its own for the field's response): 66 s on 16 vCPUs (Intel Xeon).", "phono3py and FourPhonon, phonon Boltzmann transport with three-phonon scattering and randomly sampled four-phonon processes, after a fit of force constants to given forces (12 atoms, 750 three-phonon q-points): 5.1 min on 16 vCPUs (AMD EPYC).", "Together these used 20 vCPU-hours."]}}